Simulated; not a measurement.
{"formula": "NiRhIn2", "space_group": "P4/mmm", "property": "orbital make-up of the electronic states", "method": {"name": "r²SCAN, with Löwdin's projections of the states", "program": "our DFT code", "known_error": "In our tests on 61 crystals, our DFT code and VASP agreed within 0.05 eV on a centre and 1 point on a share nine times in ten, but another choice of orbitals often changes a share by 10 to 60% of itself, and typically moves a centre by 0.1 eV, or by 0.3 for an early metal's d and 0.7 for a metal's p."}, "notes": ["Our DFT code projects the states on free atoms' orbitals, made orthogonal by Löwdin's method, and our own script averages over energy, so counts and shares are approximate.", "A shell's centre is the mean energy of the middle 80% of its filled states, over all its element's atoms, and its marks are the means around their 10% and 90% points. Its count includes its share of the bonds, so a formally empty shell has one too.", "Energies are from the Fermi level, and states are counted down to −12 eV, or −17 for In 5s and In 5p. A shell may have gaps between its marks, so its centre is a mean and needn't be a level. Weight in a distant band can pull a mark far out, and the centre too.", "Densities of states are of both spins, and are converged to about 5%, except beside narrow peaks and in dips. Those at the Fermi level are averaged over about 0.1 eV, so beside a steep edge they take in its tail.", "The rest of the states lies in shells that aren't named, such as most elements' outer s, or in no orbital, as between the atoms. Most metals' empty p shells aren't projected on, so their neighbours' counts and shares take in part of that weight.", "These states are calculated without spin–orbit coupling, which would split In 5p."], "structure": {"cell": {"a": 4.532, "c": 3.1}, "sites": [["Ni", "1a", 0, 0, 0], ["Rh", "1c", 0.5, 0.5, 0], ["In", "2e", 0, 0.5, 0.5]], "relaxed_in": "r²SCAN", "starting_structure": "a calculated one from the Alexandria database"}, "values": {"filled_shells": {"Ni 3d": {"electrons_per_atom": 9.0, "centre_eV": -1.66, "lower_mark_eV": -2.8, "upper_mark_eV": -0.9}, "Rh 4d": {"electrons_per_atom": 8.5, "centre_eV": -2.57, "lower_mark_eV": -4.5, "upper_mark_eV": -1.1}, "In 5s": {"electrons_per_atom": 1.0, "centre_eV": -6.87, "lower_mark_eV": -9.5, "upper_mark_eV": -4.0}, "In 5p": {"electrons_per_atom": 2.2, "centre_eV": -4.16, "lower_mark_eV": -8.1, "upper_mark_eV": -1.3}}, "states_at_the_fermi_level_per_eV_per_atom": 0.58, "mean_states_per_eV_per_atom_in_ranges_from_the_fermi_level": {"−1.5 to 0 eV": 1.04, "−0.3 to 0 eV": 0.61, "0 to 0.3 eV": 0.51, "0 to 1.5 eV": 0.36}, "shares_at_the_fermi_level_percent": {"Rh 4d": 38, "Ni 3d": 29, "In 5p": 23, "In 5s": 4, "the rest": 6}, "states_at_the_fermi_level_per_eV_per_atom_of_its_element": {"Ni 3d": 0.67, "Rh 4d": 0.87, "In 5s": 0.041, "In 5p": 0.27}}, "ground_state": {"method": "r²SCAN", "program": "our DFT code", "energy_above_hull_meV_per_atom": 83, "magnetic_order": "none"}, "notes_on_the_results": {"notes": ["Within 1.5 eV of the Fermi level the density of states, per eV and atom and averaged over about 0.1 eV, is highest (3.30) at −1.40 eV. It stays above half of that from −2.18 to −1.23 eV, which reaches beyond those 1.5 eV. Within 1.5 eV of the Fermi level it is lowest (0.21) at the upper end of that range."]}, "run_times": {"this_property": ["Our DFT code, r²SCAN single point with density of states (4 atoms, 704 k-points, 4,725-point k-mesh for the density of states): 26 s on 4 vCPUs (Intel Xeon)."]}}